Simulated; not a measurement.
{"formula": "LaRuRh2B", "space_group": "P4/mmm", "property": "plasma frequency and Fermi velocity", "method": {"name": "r²SCAN", "program": "The DFT code and BoltzTraP2 26.3.1", "known_error": "In our tests on 28 metals, its plasma frequencies missed the measured ones by 13% in the median and were mostly too high, most of all in the magnets Fe and FeSn, at 1.7 and 2.6 times the measured."}, "notes": ["BoltzTraP2 interpolated the bands from 250 irreducible k-points. The sums over the Fermi surface are at 300 K, without spin–orbit coupling. The plasma frequency is Drude's, unscreened. All electrons are taken to have one mean free path λ, which isn't calculated. Correlations that make electrons heavier are left out."], "values": {"plasma_frequency_eV": 4.36, "rms_fermi_velocity_1e5_m_per_s": 4.04, "resistivity_times_mean_free_path_1e-16_ohm_m2": 11.4, "lowest_plasma_frequency_eV": 4.08, "highest_plasma_frequency_eV": 4.86, "resistivity_times_mean_free_path_along_best_axis_1e-16_ohm_m2": 9.18, "resistivity_times_mean_free_path_along_worst_axis_1e-16_ohm_m2": 13.0}, "structure": {"cell": {"a": 4.246, "c": 4.278}, "sites": [["La", "1a", 0, 0, 0], ["Ru", "1c", 0.5, 0.5, 0], ["Rh", "2e", 0, 0.5, 0.5], ["B", "1d", 0.5, 0.5, 0.5]], "relaxed_in": "r²SCAN", "starting_structure": "a calculated one from the Alexandria database"}, "ground_state": {"method": "r²SCAN", "program": "dft", "energy_above_hull_meV_per_atom": 104, "magnetic_order": "none"}, "notes_on_the_results": {"notes": ["The plasma frequency is 4.08 eV in the ab plane and 4.86 along c, with a root mean square of 4.36. On their own k-mesh, these sums have 0.69 states per eV and atom at the Fermi level.", "The resistivity times λ is 13.0 × 10⁻¹⁶ Ω m² in the ab plane and 9.18 along c, with a harmonic mean of 11.4."]}, "run_times": {"this_property": ["r²SCAN single point with band energies, 3 runs (5 atoms, 588 k-points): from 11 s (bands at 100 k-points) to 23 s (bands at 320 k-points) on 4 vCPUs (Intel Xeon), summing to 50 s.", "BoltzTraP2, band interpolation and Boltzmann transport, 2 runs (5 atoms, 4 bands): 4 s (100 irreducible k-points) and 4 s (250 irreducible k-points) on 4 vCPUs (AMD EPYC).", "Together these used 3.9 vCPU-minutes."]}}